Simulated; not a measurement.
{"formula": "Gd2Si2O7", "space_group": "Pnma", "property": "vacancy", "of": {"defect": "Si vacancy", "site": ["Si", "4c", 0.18, 0.25, 0.6233], "charge": 0}, "method": {"name": "r²SCAN supercell, relaxed in a fixed cell", "program": "dft", "known_error": "In 25 pure metals the vacancy's energy was 0.3 eV from the measured one on average and up to 1.1 eV off, and five vacancies other than O's in compounds with a gap were 0.2 to 1.1 eV too low; no alloy or metallic compound was checked, and of magnetic compounds only two oxides, whose O vacancies were 0.3 and 0.9 eV too high."}, "notes": ["It is in an antiferromagnetic supercell of 88 atoms that repeats every 9.7 Å.", "In the compound the chemical potential of Si is at most its element's, and wherever it is lower, the vacancy costs less by as much.", "Only the neutral defect was calculated, though in a crystal with a gap a charged one may cost less.", "An element's sites are numbered in the order in which the structure lists them.", "The remaining notes are on the crystal's structure and ground state.", "The gap in r²SCAN is typically 20 to 30% too narrow, by our tests.", "r²SCAN can choose the wrong magnetic order, or give one to a crystal that really has none."], "caution": "Some of these results are doubtful; see the notes after them.", "values": {"formation_energy_with_its_atom_put_in_its_element_eV": 12.56, "the_same_with_no_atom_moved_eV": 15.87, "element_as": "Si (space group Fd-3m)", "change_of_net_moment_muB": 0.0}, "structure": {"cell": {"a": 13.864, "b": 8.29, "c": 5.066}, "sites": [["Gd", "8d", 0.1255, 0.0082, 0.1617], ["Si", "4c", 0.18, 0.25, 0.6233], ["Si", "4c", 0.461, 0.25, 0.1237], ["O", "4c", 0.0796, 0.25, 0.442], ["O", "4c", 0.1546, 0.25, 0.9328], ["O", "4c", 0.4011, 0.25, 0.8503], ["O", "8d", 0.0471, 0.584, 0.7891], ["O", "8d", 0.2317, 0.0883, 0.5162]], "relaxed_in": "r²SCAN", "starting_structure": "a measured one from the Crystallography Open Database"}, "ground_state": {"method": "r²SCAN", "program": "dft", "energy_above_hull_meV_per_atom": 0, "magnetic_order": "antiferromagnetic", "kind_of_order_is_decided_in_this_method": false}, "notes_on_the_results": {"notes": ["Of the sites that DFT relaxed, the cheapest is Si1.", "Relaxing moves the nearest atoms: 4 O by between 0.04 Å inwards and 0.17 Å outwards. That counts only the distance from the site, and the whole move is up to 0.87 Å. The distances that shorten by 0.4 Å or more, to under 3.6 Å, are 1 O–O from 2.68 to 1.32 Å, 4 Gd–O from 4.07 to 3.45 Å, 2 O–Si from 3.98 to 3.30 Å and 2 O–O from 4.26 to 3.47 Å.", "The crystal's gap in r²SCAN is 4.96 eV, and the vacancy leaves 1.0 electrons in it, about 0.4 eV above the valence band, and 1.0 electrons in it, about 0.8 eV above the valence band, and 1.0 empty states in it, about 2.0 eV above the valence band, and 1.0 empty states in it, about 2.3 eV above the valence band, and 8.0 empty states in it, about 4.6 eV above the valence band. Further empty levels lie down to about 0.3 eV under the conduction band, and further filled levels lie up to about 0.1 eV above the valence band.", "Many real oxides, nitrides and halides trap a hole on one or two anions beside a cation's vacancy, and a functional without exact exchange tends to spread it. So such a vacancy's empty levels may lie much deeper in the gap, and nothing here shows that it is a shallow acceptor.", "A learned potential (PET-OMat) gave DFT its first guesses. It also pushed the atoms around this vacancy to look for other minima, and the lowest that it reached in that way led DFT to the form that counts. Such a search can miss a still lower one. 12 further starting structures for DFT had a new bond or two between the vacancy's anions. Those gave no clearly lower form. Also relaxed: Si2 from a pushed guess, 0.04 eV higher (its largest move is O's 1.77 Å, its shortest new contact is O–O at 1.24 Å and its highest filled level lies about 0.6 eV above the valence band); Si2 from a starting structure with bonded anions, 0.31 eV higher (its largest move is O's 1.56 Å, its shortest new contact is O–O at 1.32 Å and its highest filled level lies about 0.7 eV above the valence band); Si2 from a starting structure with bonded anions, 0.33 eV higher (its largest move is O's 0.93 Å, its shortest new contact is O–O at 1.31 Å and its highest filled level lies about 0.9 eV above the valence band); Si2 from a starting structure with bonded anions, 1.45 eV higher; Si1 from a starting structure with bonded anions, 1.69 eV higher; Si2 from a starting structure with bonded anions, 1.75 eV higher; Si2 from a starting structure with bonded anions, 1.83 eV higher; Si1 from a starting structure with bonded anions, 1.84 eV higher; Si1 from a starting structure with bonded anions, 1.99 eV higher; Si2 from the undistorted crystal, 2.51 eV higher; Si1 from the undistorted crystal, 2.78 eV higher.", "The remaining notes are on the crystal's structure and ground state.", "The crystal's relaxation began in space group Pna2_1 with 44 atoms in the primitive cell, and ended within 0.03 Å of the higher symmetry of space group Pnma.", "The magnetic order is undecided, since the lowest states are too close to rank with confidence."]}, "run_times": {"this_property": ["The learned potential PET-OMat, relaxations of a supercell with a vacancy (87 atoms, 2 defect positions): 1.7 min on 16 vCPUs (AMD EPYC).", "r²SCAN relaxation in a fixed cell, 17 runs (8 k-points, spin-polarised): from 1.7 min (88 atoms, 6 steps) to 7.2 min (87 atoms, 10 steps) on 16 vCPUs (AMD EPYC), summing to 70 min.", "r²SCAN single point, 6 runs (spin-polarised): from 26 s (44 atoms, 16 k-points) to 2.5 min (87 atoms, 8 k-points) on 16 vCPUs (AMD EPYC), summing to 9.7 min.", "Together these used 22 vCPU-hours.", "Its runs, timed or not, include those on the perfect crystal, but not any shared ones behind its element's energy."]}}